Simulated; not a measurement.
{"material": "amorphous SiO₂/largely crystalline HfO₂ with an oxide layer of 75% Dy and 25% Ce", "family": "dipole layers between amorphous silica and largely crystalline hafnia", "design": {"dopant": "Ce", "codopant": "Dy", "share": 75}, "added_cations_1e14_per_cm2": {"Ce": 1.81, "Dy": 5.44}, "method": "Learned potentials made this structure. NEP89 quenched the two films, and PET-MAD relaxed them, and then, with every mass set to 25 u, melted the middle of the stack at 5000 K, held it at 3200 K for 4.5 ps, cooled it to 1400 K in 9 ps and then to 100 K, and relaxed it. r²SCAN in our DFT code at 500 eV (PAW, Γ point, dipole correction) then relaxed it for up to 12 steps, towards 0.12 eV/Å. Atoms tagged 0 stayed where the potentials put them, and those tagged 2 moved as one body. The undoped stacks' and crystalline oxides' values were calculated beforehand in our DFT code, with the same PAW files. A threshold shift is the vacuum step of a blank, which is the same stack with a layer of HfO₂, less this stack's. The learned potential is poor for open 4f shells, so it melted Y in place of Dy, and only the DFT relaxation tells the two apart. There Dy is trivalent, with its 4f electrons held in the core, so their levels are left out of the gap.", "check_against_measurements": "This method missed its check: for six elements, differences between mean shifts were 0.32 V off, where 0.25 was allowed and predicting no change gives 0.44. That supports a large change's direction, and not its size. The other quantities are unchecked. No measured shift was compared for Ce. Measured with Dy alone, in other stacks: about −0.25 V from a 1 nm cap, of which an unknown share reached the interface (Van Elshocht et al., Journal of Vacuum Science and Technology B 27, 209, 2009).", "limits": "There is no silicon channel, gate metal or fixed charge, and the layer was put at the interface by hand. The potentials have no explicit long-range electrostatics. PET-MAD's energies favour large dipoles more than r²SCAN's do, so it probably exaggerates differences between layers. The slab's free faces can set its gap. The melt's height is fixed by an assumed volume for each oxide, which the added thickness mostly repeats.", "note": "This is one small glass. Its step scatters from glass to glass by 0.6 to 1.2 V, depending on the layer, so only the mean of many is a prediction. A state's shares are as our DFT code divides it among the atoms, and another division would give other shares.", "caution": "Some of these results are doubtful; see the notes after them.", "zero_of_the_shifts": "The blank only adds HfO₂ to HfO₂, which should shift nothing, yet its vacuum step lies 0.26 ± 0.05 V from that of the stack with no layer, for an unknown cause. So the zero of these shifts is unsure by about that much, and those from the blank were mostly more negative than the measured ones.", "threshold_shift_of_all_cells_V": {"mean": -0.515, "standard_error": 0.065, "cells": 123, "mean_from_the_stack_with_no_layer": -0.246}, "r2SCAN": {"vacuum_step_hafnia_less_silica_eV": -0.779, "slab_gap_eV": 1.758, "highest_filled_state_shares": {"O": 0.94, "Si": 0.0, "Hf": 0.0, "Dy": 0.04, "Ce": 0.01}, "lowest_empty_state_shares": {"O": 0.04, "Si": 0.0, "Hf": 0.0, "Dy": 0.0, "Ce": 0.95}, "threshold_shift_V": -0.324, "largest_force_left_eV_per_angstrom": 0.481, "dopants": {"Ce": {"effective_coordination_number": 5.44, "oxygen_bond_angstrom": 2.24, "share_of_its_oxygens_on_Si": 0.09, "share_of_its_oxygens_on_Hf": 0.82}, "Dy": {"effective_coordination_number": 5.08, "oxygen_bond_angstrom": 2.257, "share_of_its_oxygens_on_Si": 0.35, "share_of_its_oxygens_on_Hf": 0.61}}, "Si_O_Si_bridges": 42, "oxygens_on_one_Si": 11, "O_O_bonds": 0}, "structure_from_the_learned_potentials": {"cell_angstrom": [10.5, 10.5, 29.0], "elements": "O Si O Si O O Si Si O Si O Si O O O O Si O O O O Si Si O O O Si O O O O O Si O O O O Si O O O O Si O O Si Si Si O O O Si O O Si O O O O O O Si Si O O O O O Si Si Si Si O O O O O Hf O Hf O Hf O O O O Hf O O O Hf O O O Hf Hf O O O O O Hf O O O Hf O O O O O Hf Hf Hf Hf Hf Hf O O Hf O O O O Hf Hf O Hf O O Hf O Hf O O O O Hf Hf Hf O O O O O O O Dy O O Ce O O O Dy Dy Dy O O Dy Ce O O O Dy", "tags": "110001111000001110101000011001101010100010010100000011001001111111111100121211121111221212211211111221221222122112122122212212122222111122121211111111111111111111111", "positions_angstrom": [[2.282, 0.141, 13.362], [6.359, 3.59, 10.69], [5.775, 4.204, 5.394], [0.482, 7.724, 6.038], [7.397, 4.171, 7.404], [2.495, 3.686, 9.811], [5.644, 9.605, 10.906], [2.392, 6.475, 11.772], [4.812, 3.409, 10.432], [7.151, 4.893, 5.957], [1.87, 5.605, 8.273], [2.647, 4.184, 8.283], [4.549, 8.046, 6.295], [10.038, 4.964, 7.269], [7.091, 2.724, 9.518], [2.223, 7.418, 10.428], [6.665, 6.388, 9.408], [0.224, 9.252, 5.493], [7.709, 7.559, 9.459], [6.677, 8.81, 7.408], [5.337, 0.448, 11.694], [1.114, 0.074, 5.946], [10.056, 5.0, 5.638], [2.691, 8.866, 8.199], [0.391, 0.531, 7.314], [6.77, 5.185, 10.361], [3.431, 3.905, 11.139], [0.072, 7.45, 7.613], [1.223, 1.496, 5.165], [10.062, 5.788, 9.681], [9.764, 3.543, 11.057], [8.544, 4.627, 5.133], [2.794, 8.808, 9.844], [0.797, 4.043, 5.157], [3.032, 3.132, 12.459], [3.434, 2.932, 5.449], [6.76, 10.007, 9.764], [5.918, 7.465, 6.926], [4.088, 4.281, 7.548], [10.306, 6.548, 5.155], [1.161, 5.365, 11.755], [8.363, 1.619, 7.499], [0.286, 5.98, 8.294], [8.515, 1.349, 12.058], [2.669, 10.062, 5.999], [10.194, 5.108, 11.142], [9.507, 0.617, 8.121], [7.537, 9.067, 8.754], [5.611, 6.534, 8.219], [2.092, 7.518, 5.986], [8.942, 9.605, 8.226], [4.738, 3.371, 6.352], [0.604, 1.399, 11.775], [9.717, 1.239, 9.605], [7.131, 2.637, 7.889], [1.788, 3.089, 7.411], [6.66, 3.29, 12.229], [5.706, 2.26, 7.122], [6.842, 6.506, 5.99], [5.608, 5.508, 16.187], [4.399, 8.919, 10.144], [9.716, 1.899, 11.092], [6.793, 8.498, 13.408], [8.092, 7.589, 13.716], [3.673, 5.502, 11.445], [0.127, 9.525, 12.692], [7.14, 10.04, 13.784], [2.012, 9.984, 10.646], [1.317, 10.448, 12.067], [9.062, 6.312, 13.568], [1.808, 2.898, 5.773], [3.081, 8.616, 6.633], [0.52, 10.457, 18.091], [2.049, 9.024, 23.863], [5.81, 2.865, 16.784], [5.55, 9.022, 23.858], [5.577, 8.126, 20.076], [0.323, 6.748, 19.579], [9.162, 7.904, 19.656], [3.8, 2.625, 23.425], [5.586, 0.485, 20.083], [3.589, 1.429, 19.713], [1.757, 2.438, 19.37], [5.562, 7.859, 14.221], [3.802, 4.094, 22.034], [7.302, 4.093, 22.043], [5.576, 4.475, 18.161], [2.058, 6.581, 23.807], [2.083, 7.945, 19.714], [0.299, 4.097, 22.046], [7.299, 2.62, 23.429], [2.042, 3.708, 16.106], [9.883, 9.582, 15.544], [9.049, 6.58, 23.814], [3.879, 6.866, 19.769], [0.301, 1.067, 19.72], [5.022, 1.637, 14.39], [7.154, 0.54, 17.9], [2.088, 5.444, 20.15], [2.053, 3.773, 23.854], [7.304, 1.368, 21.843], [5.587, 9.536, 18.483], [3.808, 6.622, 21.848], [0.292, 1.371, 21.848], [0.154, 5.143, 18.129], [5.552, 5.212, 22.331], [0.297, 9.343, 22.049], [7.302, 6.621, 21.852], [10.436, 6.485, 14.42], [3.798, 9.342, 22.042], [9.048, 3.772, 23.862], [8.801, 4.249, 18.551], [6.511, 1.393, 12.97], [3.801, 7.874, 23.435], [2.106, 9.108, 18.014], [0.299, 7.876, 23.442], [9.05, 5.212, 22.338], [2.064, 0.098, 20.281], [5.551, 1.328, 23.795], [7.3, 7.873, 23.439], [3.798, 1.368, 21.843], [8.997, 0.126, 20.201], [7.302, 9.34, 22.044], [5.551, 6.578, 23.808], [6.14, 1.06, 16.032], [0.298, 2.624, 23.433], [5.44, 9.694, 16.388], [5.551, 10.456, 22.326], [0.302, 6.623, 21.857], [9.048, 9.024, 23.867], [2.048, 10.46, 22.331], [5.547, 3.77, 23.855], [7.335, 7.022, 19.716], [3.838, 5.679, 18.055], [0.485, 7.814, 17.784], [9.073, 5.431, 20.23], [2.048, 1.332, 23.799], [9.048, 10.46, 22.332], [7.49, 1.455, 19.682], [2.053, 5.213, 22.332], [3.679, 0.196, 18.183], [9.046, 1.33, 23.806], [6.989, 3.293, 19.198], [5.501, 5.507, 20.122], [4.076, 8.167, 18.111], [2.551, 8.529, 16.085], [7.327, 5.648, 18.23], [9.519, 0.624, 14.085], [9.186, 6.041, 11.978], [9.372, 2.426, 19.205], [4.562, 7.467, 15.995], [4.17, 3.156, 18.906], [7.15, 8.316, 18.066], [0.338, 2.332, 14.491], [10.443, 4.255, 15.382], [9.234, 9.136, 17.616], [6.943, 4.056, 15.224], [6.353, 8.454, 11.817], [7.598, 1.81, 14.808], [2.587, 2.126, 14.226], [2.209, 4.172, 18.168], [8.536, 4.91, 14.153], [2.464, 7.311, 13.112], [8.688, 3.846, 16.588], [1.06, 8.411, 14.442]]}, "structure_after_r2SCAN": {"cell_angstrom": [10.5, 10.5, 29.0], "elements": "O Si O Si O O Si Si O Si O Si O O O O Si O O O O Si Si O O O Si O O O O O Si O O O O Si O O O O Si O O Si Si Si O O O Si O O Si O O O O O O Si Si O O O O O Si Si Si Si O O O O O Hf O Hf O Hf O O O O Hf O O O Hf O O O Hf Hf O O O O O Hf O O O Hf O O O O O Hf Hf Hf Hf Hf Hf O O Hf O O O O Hf Hf O Hf O O Hf O Hf O O O O Hf Hf Hf O O O O O O O Dy O O Ce O O O Dy Dy Dy O O Dy Ce O O O Dy", "tags": "110001111000001110101000011001101010100010010100000011001001111111111100121211121111221212211211111221221222122112122122212212122222111122121211111111111111111111111", "positions_angstrom": [[2.346, 0.041, 13.322], [6.4, 3.558, 10.708], [5.775, 4.204, 5.394], [0.482, 7.724, 6.038], [7.397, 4.171, 7.404], [2.531, 3.661, 9.799], [5.671, 9.492, 10.877], [2.457, 6.427, 11.73], [4.862, 3.342, 10.419], [7.151, 4.893, 5.957], [1.87, 5.605, 8.273], [2.647, 4.184, 8.283], [4.549, 8.046, 6.295], [10.038, 4.964, 7.269], [7.128, 2.715, 9.518], [2.249, 7.372, 10.397], [6.648, 6.398, 9.441], [0.224, 9.252, 5.493], [7.736, 7.534, 9.39], [6.677, 8.81, 7.408], [5.35, 0.263, 11.762], [1.114, 0.074, 5.946], [10.056, 5.0, 5.638], [2.691, 8.866, 8.199], [0.391, 0.531, 7.314], [6.765, 5.174, 10.382], [3.487, 3.867, 11.107], [0.072, 7.45, 7.613], [1.223, 1.496, 5.165], [10.078, 5.76, 9.672], [9.827, 3.55, 11.06], [8.544, 4.627, 5.133], [2.828, 8.762, 9.825], [0.797, 4.043, 5.157], [3.112, 3.097, 12.433], [3.434, 2.932, 5.449], [6.764, 10.012, 9.76], [5.918, 7.465, 6.926], [4.088, 4.281, 7.548], [10.306, 6.548, 5.155], [1.238, 5.305, 11.729], [8.363, 1.619, 7.499], [0.286, 5.98, 8.294], [8.599, 1.357, 12.027], [2.669, 10.062, 5.999], [10.251, 5.117, 11.135], [9.507, 0.617, 8.121], [7.537, 9.067, 8.754], [5.611, 6.534, 8.219], [2.092, 7.518, 5.986], [8.942, 9.605, 8.226], [4.738, 3.371, 6.352], [0.677, 1.362, 11.749], [9.769, 1.254, 9.587], [7.131, 2.637, 7.889], [1.788, 3.089, 7.411], [6.689, 3.202, 12.246], [5.706, 2.26, 7.122], [6.842, 6.506, 5.99], [6.112, 5.516, 15.958], [4.436, 8.83, 10.087], [9.795, 1.906, 11.074], [6.867, 8.367, 13.228], [7.939, 7.276, 13.748], [3.742, 5.465, 11.388], [0.196, 9.467, 12.65], [7.413, 9.862, 13.457], [2.073, 9.951, 10.616], [1.371, 10.398, 12.028], [9.208, 6.291, 13.533], [1.808, 2.898, 5.773], [3.081, 8.616, 6.633], [1.037, 10.53, 17.843], [2.585, 8.982, 23.622], [6.139, 2.931, 16.626], [6.085, 8.98, 23.618], [6.084, 8.1, 19.924], [0.786, 6.695, 19.376], [9.66, 7.869, 19.536], [4.336, 2.583, 23.184], [6.098, 0.469, 19.909], [4.162, 1.498, 19.47], [2.304, 2.444, 19.122], [5.466, 8.03, 13.945], [4.338, 4.052, 21.793], [7.837, 4.051, 21.802], [6.08, 4.523, 17.939], [2.594, 6.539, 23.567], [2.507, 7.889, 19.574], [0.835, 4.055, 21.806], [7.834, 2.578, 23.189], [2.427, 3.684, 15.882], [10.144, 9.61, 15.49], [9.584, 6.538, 23.574], [4.354, 6.882, 19.57], [0.842, 1.11, 19.486], [5.109, 1.434, 14.387], [7.598, 0.53, 17.721], [2.588, 5.401, 19.898], [2.589, 3.731, 23.614], [7.839, 1.326, 21.603], [6.133, 9.495, 18.366], [4.343, 6.58, 21.608], [0.828, 1.329, 21.608], [0.625, 5.11, 17.826], [6.088, 5.17, 22.09], [0.833, 9.301, 21.808], [7.838, 6.579, 21.612], [10.521, 6.608, 14.411], [4.334, 9.3, 21.802], [9.583, 3.73, 23.622], [9.276, 4.228, 18.298], [6.627, 1.229, 12.94], [4.336, 7.832, 23.195], [2.495, 9.088, 17.898], [0.835, 7.834, 23.202], [9.585, 5.171, 22.098], [2.669, 0.066, 19.932], [6.086, 1.287, 23.554], [7.835, 7.831, 23.198], [4.334, 1.326, 21.602], [9.541, 0.098, 19.916], [7.837, 9.298, 21.804], [6.087, 6.536, 23.568], [6.149, 1.018, 16.068], [0.834, 2.583, 23.192], [5.979, 9.494, 16.242], [6.086, 10.414, 22.085], [0.837, 6.581, 21.616], [9.583, 8.982, 23.626], [2.584, 10.418, 22.091], [6.083, 3.728, 23.615], [7.835, 6.976, 19.53], [4.346, 5.782, 17.813], [0.914, 7.857, 17.634], [9.601, 5.37, 19.996], [2.583, 1.291, 23.559], [9.584, 10.418, 22.092], [8.014, 1.459, 19.454], [2.588, 5.171, 22.092], [4.518, 0.515, 17.759], [9.581, 1.288, 23.565], [7.486, 3.284, 18.965], [6.014, 5.513, 19.896], [4.476, 8.335, 18.055], [2.945, 8.532, 15.985], [7.84, 5.661, 18.011], [9.656, 0.603, 14.036], [9.331, 6.174, 11.929], [9.888, 2.425, 18.985], [4.977, 7.482, 15.895], [4.649, 3.268, 18.778], [7.67, 8.306, 17.95], [0.526, 2.282, 14.454], [10.789, 4.273, 15.227], [9.652, 9.241, 17.578], [7.286, 3.929, 14.976], [6.44, 8.253, 11.628], [7.678, 1.644, 14.721], [2.756, 2.025, 14.172], [2.712, 4.202, 17.919], [8.952, 4.747, 13.933], [2.549, 7.248, 13.07], [9.031, 3.777, 16.369], [1.297, 8.458, 14.422]]}, "notes_on_the_results": {"known_limit": "Where our DFT code holds a lanthanide's 4f shell in the core, it uses pslibrary's PAW files with an added f projector. That projector was set by agreement with VASP, so a repeat in VASP isn't wholly independent. "}, "run_times": ["melt and quench of 2 cells with the learned potential PET-MAD, 64 runs (165 atoms): 2,135 to 6,013 s each on 4 vCPUs (AMD EPYC, Intel Xeon).", "r²SCAN relaxation in our DFT code, 128 runs (165 atoms): 300 to 4,334 s each on 16 vCPUs (AMD EPYC, Intel Xeon).", "HSE06 single point in our DFT code, 4 runs (165 atoms): 596 to 1,143 s each on 16 vCPUs (AMD EPYC, Intel Xeon)."]}